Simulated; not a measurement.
{"formula": "InSnCl3", "space_group": "R3c", "property": "Mössbauer parameters", "of": {"nucleus": "119Sn"}, "method": {"name": "r²SCAN+rVV10", "program": "dft", "known_error": "In our tests its isomer shifts missed 27 measured ones by 0.12 mm/s on average, and its splittings were typically a quarter off, and too large for tin(II)."}, "notes": ["The parameters are for atoms at rest. Velocities are for the γ ray of 23.87 keV. The splitting has the sign of eQVzz, for the excited level's tabulated quadrupole moment Q of −132 mb (Stone, IAEA, INDC(NDS)-0833, 2021).", "The isomer shift is against CaSnO₃ or SnO₂, from the density at the nucleus by a straight line that is fitted to the measured shifts of 27 sites. How well it ranks similar crystals hasn't been tested.", "Spin–orbit coupling is left out, which can move the gradients at and beside In and Sn. In our tests it moved some heavy elements' by next to nothing, and Bi's in Bi₂Se₃ by over half.", "The remaining notes are on the crystal's structure and ground state.", "The gap of a halide in r²SCAN+rVV10 is typically 25 to 35% too narrow, by our tests."], "caution": "The crystal's structure or ground state is in some doubt; see the notes after the results.", "structure": {"cell": {"a": 8.131, "c": 15.473}, "sites": [["In", "6a", 0, 0, 0], ["Sn", "6a", 0, 0, 0.2543], ["Cl", "18b", 0.0949, 0.4057, 0.3153]], "relaxed_in": "r²SCAN+rVV10", "starting_structure": "a calculated one from the Alexandria database"}, "values": {"sites": {"Sn": {"isomer_shift_mm_per_s": 3.8, "quadrupole_splitting_mm_per_s": 1.05, "Vzz_1e21_V_per_m2": -12.7, "asymmetry": 0, "Vzz_axis": "along c"}}}, "ground_state": {"method": "r²SCAN+rVV10", "program": "dft", "energy_above_hull_meV_per_atom": 56, "magnetic_order": "none"}, "notes_on_the_results": {"notes": ["By Löwdin's projections, Sn's valence shell holds 1.85 s and 1.43 p electrons, of which the p orbital along the axis of Vzz holds 0.57 electrons, and the two across it 0.43 each on average. These counts move charge from anions to cations, so they compare only between sites with like neighbours, and to about 0.03 electron. In our tests an imbalance of under 0.2 electron followed the gradient poorly. In a few test crystals an s electron was worth about +3.6 mm/s of shift, and a p electron −0.4.", "The remaining notes are on the crystal's structure and ground state.", "The crystal's relaxation moved far from the starting structure.", "Another structure of this formula, one from the Materials Project in space group Fmm2, lies 9 meV per atom below the crystal."]}, "run_times": {"this_property": ["r²SCAN+rVV10 single point with electric field gradients (10 atoms, 175 k-points): 35 s on 4 vCPUs (Intel Xeon).", "r²SCAN+rVV10 single point (10 atoms, 175 k-points): 1.7 min on 4 vCPUs (Intel Xeon).", "Together these used 9.3 vCPU-minutes."]}}